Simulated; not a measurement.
{"formula": "Pd2PtCd", "space_group": "Cmmm", "property": "orbital make-up of the electronic states", "method": {"name": "r²SCAN, with Löwdin's projections of the states", "program": "our DFT code", "known_error": "In our tests on 61 crystals, our DFT code and VASP agreed within 0.05 eV on a centre and 1 point on a share nine times in ten, but another choice of orbitals often changes a share by 10 to 60% of itself, and typically moves a centre by 0.1 eV, or by 0.3 for an early metal's d and 0.7 for a metal's p."}, "notes": ["Our DFT code projects the states on free atoms' orbitals, made orthogonal by Löwdin's method, and our own script averages over energy, so counts and shares are approximate.", "A shell's centre is the mean energy of the middle 80% of its filled states, over all its element's atoms, and its marks are the means around their 10% and 90% points. Its count includes its share of the bonds, so a formally empty shell has one too.", "In our tests against measurement (in arXiv:1505.05245 and arXiv:2007.11150), r²SCAN put the d states of Zn and Cd 1.6 to 3.2 eV too high.", "Energies are from the Fermi level, and states are counted down to −12 eV, or −17 for Cd 4d. A shell may have gaps between its marks, so its centre is a mean and needn't be a level. Weight in a distant band can pull a mark far out, and the centre too.", "Densities of states are of both spins, and are converged to about 5%, except beside narrow peaks and in dips. Those at the Fermi level are averaged over about 0.1 eV, so beside a steep edge they take in its tail.", "The rest of the states lies in shells that aren't named, such as most elements' outer s, or in no orbital, as between the atoms. Most metals' empty p shells aren't projected on, so their neighbours' counts and shares take in part of that weight.", "These states are calculated without spin–orbit coupling, which would split Pt 5d."], "values": {"filled_shells": {"Pd 4d": {"electrons_per_atom": 9.4, "centre_eV": -2.56, "lower_mark_eV": -4.6, "upper_mark_eV": -0.9}, "Pt 5d": {"electrons_per_atom": 9.1, "centre_eV": -2.81, "lower_mark_eV": -4.8, "upper_mark_eV": -0.7}, "Cd 4d": {"electrons_per_atom": 10.0, "centre_eV": -8.94, "lower_mark_eV": -9.4, "upper_mark_eV": -8.2}}, "states_at_the_fermi_level_per_eV_per_atom": 0.62, "mean_states_per_eV_per_atom_in_ranges_from_the_fermi_level": {"−1.5 to 0 eV": 1.29, "−0.3 to 0 eV": 0.85, "0 to 0.3 eV": 0.5, "0 to 1.5 eV": 0.34}, "shares_at_the_fermi_level_percent": {"Pd 4d": 42, "Pt 5d": 42, "the rest": 16}, "states_at_the_fermi_level_per_eV_per_atom_of_its_element": {"Pd 4d": 0.52, "Pt 5d": 1.03, "Cd 4d": 0.007}}, "structure": {"cell": {"a": 5.853, "b": 7.571, "c": 2.859}, "sites": [["Pd", "4e", 0.25, 0.25, 0], ["Pt", "2c", 0.5, 0, 0.5], ["Cd", "2d", 0, 0, 0.5]], "relaxed_in": "r²SCAN", "starting_structure": "a calculated one from the Alexandria database"}, "ground_state": {"method": "r²SCAN", "program": "our DFT code", "energy_above_hull_meV_per_atom": 7, "magnetic_order": "none"}, "notes_on_the_results": {"notes": ["Within 1.5 eV of the Fermi level the density of states, per eV and atom and averaged over about 0.1 eV, is highest (2.11) at −1.35 eV. Within 1.5 eV of the Fermi level it is lowest (0.27) at +1.35 eV."]}, "run_times": {"this_property": ["Our DFT code, r²SCAN single point with density of states (4 atoms, 768 k-points, 4,508-point k-mesh for the density of states): 19 s on 4 vCPUs (AMD EPYC)."]}}